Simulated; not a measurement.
{"formula": "Bi2SeS2", "space_group": "Immm", "property": "band gap", "method": {"name": "HSE06, without phonons or spin–orbit coupling, but for the values that name the coupling", "program": "dft", "known_error": "In our tests on 56 compounds of Tl, Pb or Bi, HSE06 without spin–orbit coupling missed the measured gap by 0.5 eV on average, and was usually too wide."}, "notes": ["HSE06's band edges were sought on its k-mesh, at points where the ground state's bands lie at or near their edges, and where its own levels pointed to a narrower gap. So a place that symmetry doesn't fix is usually taken from those bands, and is only rough.", "The change that spin–orbit coupling makes to the gap is from HSE06 made self-consistent with it.", "The gap with the coupling is the one to compare with measurement.", "In our tests on 16 gaps under 4 eV, HSE06 with the coupling was 0.2 eV narrower than measured on average, and it can be 1 eV narrower in an ionic crystal.", "Coordinates of k are in the reciprocal axes of the conventional cell.", "The remaining notes are on the crystal's structure and ground state.", "The ground state's two gaps alone don't show whether spin–orbit coupling has inverted the bands."], "caution": "Some of these results are doubtful; see the notes after them.", "structure": {"cell": {"a": 4.084, "b": 5.56, "c": 12.974}, "sites": [["Bi", "4i", 0, 0, 0.1607], ["Se", "2b", 0, 0.5, 0.5], ["S", "4j", 0.5, 0, 0.3082]], "relaxed_in": "r²SCAN+rVV10", "starting_structure": "a calculated one from the Open Quantum Materials Database"}, "values": {"band_gap_eV": 1.25, "gap_type": "indirect", "valence_top_at": "near k = (0.01, 0.58, 0.01)", "conduction_bottom_at": "zone-boundary point k = (0.5, 0.5, 0)", "least_direct_gap_eV": 1.32, "least_direct_gap_at": "zone-boundary point k = (0.5, 0.5, 0)", "band_gap_with_spin_orbit_eV": 0.41, "gap_type_with_spin_orbit": "indirect, but nearly direct", "least_direct_gap_with_spin_orbit_eV": 0.44}, "ground_state": {"method": "r²SCAN+rVV10", "program": "dft", "energy_above_hull_meV_per_atom": 81, "band_gap_eV": 1.05, "band_gap_with_spin_orbit_eV": 0.32, "magnetic_order": "none"}, "notes_on_the_results": {"notes": ["In so narrow a gap the coupling may have inverted the bands, which this calculation doesn't check.", "The remaining notes are on the crystal's structure and ground state.", "The crystal's relaxation began in space group Pnnm with 10 atoms in the primitive cell, and ended within 0.03 Å of the higher symmetry of space group Immm.", "Another structure of this formula, one built by analogy with a form of Bi₂Te₂Se, in space group R-3m, lies 39 meV per atom below the crystal."]}, "run_times": {"this_property": ["HSE06 single point with band energies (5 atoms, 135 k-points, bands at 11 k-points): 25 s on 16 vCPUs (AMD EPYC).", "HSE06+SOC single point with band energies, 2 runs (5 atoms, 135 k-points): 2.2 min (bands at 4 k-points) and 2.3 min (bands at 1 k-point) on 16 vCPUs (AMD EPYC).", "Together these used 78 vCPU-minutes."]}}